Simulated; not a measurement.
{"formula": "Ac3Ta2N5S2", "space_group": "I4/mmm", "property": "relaxed structure and formation energy", "method": {"name": "r²SCAN", "program": "dft", "known_error": "On compounds other than oxides and halides in our tests, it missed measured formation enthalpies by 0.06 eV per atom and volumes by 1.6% on average."}, "notes": ["A learned potential took the relaxation's first steps, and DFT finished it. No distortion of lower symmetry was looked for, except any that an order of spins or orbitals brings, so the crystal may be unstable against one.", "The values with spin–orbit coupling rest on a further run, with no atom moved. All the others leave it out.", "The hull is built from a list of measured and predicted phases of these elements, in the same method. Most of those were relaxed by a learned potential and then loosely by DFT, which in a few left the potential's cell as it was.", "In our tests the cohesive energies of 22 transition metals missed by 0.4 eV per atom on average, and a compound carries its elements' errors in proportion.", "A label such as Ac1 counts that element's sites, in the structure's order.", "Our list of phases has no other structure of this formula, so none was compared.", "Actinium has no stable isotope, so this crystal is radioactive."], "caution": "Some of these results are doubtful; see the notes after them.", "structure": {"cell": {"a": 4.163, "c": 23.777}, "sites": [["Ac", "2a", 0, 0, 0], ["Ac", "4e", 0, 0, 0.1662], ["Ta", "4e", 0, 0, 0.4176], ["N", "2b", 0, 0, 0.5], ["N", "8g", 0, 0.5, 0.0901], ["S", "4e", 0, 0, 0.2998]], "relaxed_in": "r²SCAN", "before_relaxation": {"source": "a calculated one from the Alexandria database", "space_group": "I4/mmm", "cell": {"a": 4.178, "c": 23.803}, "sites": [["Ac", "2a", 0, 0, 0], ["Ac", "4e", 0, 0, 0.1665], ["Ta", "4e", 0, 0, 0.417], ["N", "2b", 0, 0, 0.5], ["N", "8g", 0, 0.5, 0.0908], ["S", "4e", 0, 0, 0.2995]]}}, "values": {"formation_energy_eV_per_atom": -1.872, "energy_above_hull_meV_per_atom": 0, "cohesive_energy_eV_per_atom": 6.57, "band_gap_eV": 0.63, "gap_is_direct": false, "least_direct_gap_eV": 0.84, "density_g_per_cm3": 9.49, "volume_Å3_per_atom": 17.17, "magnetic_order": "none", "formation_energy_with_spin_orbit_eV_per_atom": -1.866, "band_gap_with_spin_orbit_eV": 0.61, "least_direct_gap_with_spin_orbit_eV": 0.7, "dimensions_of_bonding": 3, "is_polar": false, "nearest_neighbours_Å": {"Ta–N": 1.96, "Ac–N": 2.76, "Ta–S": 2.8}, "neighbours": {"Ac1": "12 N (4 at 2.94 and 8 at 2.99 Å) [AcN₁₂ cuboctahedron]", "Ac2": "4 N at 2.76 Å and 5 S (4 at 3.05 and 1 at 3.18 Å)", "Ta": "5 N (1 at 1.96 and 4 at 2.09 Å) and 1 S at 2.80 Å [TaN₅S octahedron, uneven bonds, angles 85 to 95°]", "N1": "2 Ta at 1.96 Å (180° apart) and 4 Ac at 2.94 Å", "N2": "2 Ta at 2.09 Å (170° apart) and 4 Ac (2 at 2.76 and 2 at 2.99 Å)", "S": "1 Ta at 2.80 Å and 5 Ac (4 at 3.05 and 1 at 3.18 Å)"}, "shortest_distances_of_other_pairs_Å": {"Ac–Ta": 3.54, "Ta–Ta": 3.92, "Ac–Ac": 3.95}, "lowest_mixture_of_other_formulas": [{"formula": "Ac3Ta2N6", "space_group": "I4/mmm", "share_of_atoms": 0.509, "formation_energy_eV_per_atom": -1.571, "structure_is_by_analogy": true}, {"formula": "Ac2S3", "space_group": "Pnma", "share_of_atoms": 0.278, "formation_energy_eV_per_atom": -2.536, "structure_is_by_analogy": true}, {"formula": "Ta3N5", "space_group": "Cmcm", "share_of_atoms": 0.198, "formation_energy_eV_per_atom": -1.274, "structure_is_from": "the Materials Project"}, {"formula": "N2", "space_group": "Pa-3", "share_of_atoms": 0.015, "formation_energy_eV_per_atom": -0.016, "structure_is_from": "the Materials Project"}], "energy_above_that_mixture_meV_per_atom": -116}, "notes_on_the_results": {"notes": ["With a gap as narrow as this crystal's, r²SCAN can put the wrong valley lowest, as it does in Ge.", "Through its 12 N, Ac1 shares faces with 6 Ac and 8 Ta, and corners with 12 Ac. Through its 4 N and 5 S, Ac2 shares faces with 5 Ac and 4 Ta, edges with 4 Ac, and corners with 8 Ac and 1 Ta. Through its 5 N and 1 S, Ta shares faces with 8 Ac, and corners with 1 Ac and 5 Ta (Ta–N–Ta 170 to 180°).", "The formation energy is relative to fcc Ac, bcc Ta, N₂ molecules and orthorhombic S₈.", "The relaxed crystal is itself among the listed phases, one from Alexandria.", "No moments survive from a start with parallel spins.", "The band gap is indirect, from the zone-boundary point k = (0.5, 0.5, 0) to Γ. The least direct gap lies at Γ. Here k is in the reciprocal axes of the conventional cell.", "At its size, the gap in r²SCAN is typically 20 to 40% too narrow, by our tests, and can be under half the real one."]}, "run_times": {"relaxation_and_ground_state": ["The learned potential PET-MAD, first guess at the structure, which DFT may not use (12 atoms): 14 s on 4 vCPUs (Intel Xeon).", "r²SCAN single point, 4 runs (12 atoms): from 13 s (72 k-points) to 42 s (49 k-points, spin-polarised) on 4 vCPUs (Intel Xeon), summing to 98 s.", "r²SCAN relaxation (12 atoms, 100 k-points, 7 steps): 84 s on 4 vCPUs (Intel Xeon).", "r²SCAN single point with band energies (12 atoms, 128 k-points, bands at 92 k-points): 14 s on 16 vCPUs (Intel Xeon).", "r²SCAN single point with band energies, 2 runs (12 atoms, 128 k-points): 24 s (bands at 10 k-points) and 25 s (bands at 17 k-points) on 4 vCPUs (Intel Xeon).", "r²SCAN+SOC single point with band energies (12 atoms, 72 k-points, bands at 8 k-points): 30 s on 16 vCPUs (Intel Xeon).", "Together these used 28 vCPU-minutes."]}}